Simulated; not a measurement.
{"title": "Dissociative adsorption, on bare Co(0001): Ti(NMe₂)₄ dissociates at its bond to NMe₂", "sort": "dissociative adsorption", "process": "Steps of this sort occur in chemical vapour and atomic layer deposition. These molecules and this surface are one of many combinations that were calculated for comparison, and need not be a working process.", "equation": "Ti(NMe₂)₄ → Ti(NMe₂)₃* + NMe₂*", "notation": "A star marks what is bound to the surface. NMe₂ is dimethylamido.", "surface": "bare Co(0001)", "molecules": ["Ti(NMe₂)₄, tetrakis(dimethylamido)titanium (TDMAT)"], "series": [{"series": "on several surfaces: Ti(NMe₂)₄ dissociates at its bond to NMe₂", "what_changes": "the surface", "here": "bare Co(0001)"}, {"series": "on bare Co(0001): M(NMe₂)₄ dissociates at its bond to NMe₂", "what_changes": "the central atom M", "here": "Ti"}, {"series": "on bare Co(0001): TiL₄ dissociates at its bond to L", "what_changes": "the ligand L", "here": "NMe₂"}, {"series": "on bare Co(0001): Ti(NMe₂)₄ loses one NMe₂ after another, the first as it arrives from the gas", "what_changes": "the number of ligands already lost", "here": 0}], "method": {"slab": "The slab was cut from the bulk crystal, with 4 atomic layers. The lowest 2 are held at the bulk's places. The cell has r²SCAN+rVV10's own lattice constants. For this record DFT relaxed all but the 32 held atoms of the slab's 64 (Co₆₄), in a periodic cell of 9.85 by 9.85 Å at 120° (0.84 nm²) that is 27.5 Å high.", "dft": "Plane-wave PAW DFT in our DFT code, with a cutoff of 510 eV (around which the plane waves fade out), a 3×3 mesh of k-points shifted from Γ by 0.5 and 0.5 of a step, Gaussian smearing of 0.2 eV and a dipole correction. Each gas is one molecule in a box, at the same cutoff. Structures were converged on r²SCAN+rVV10's own forces, to 0.03 eV/Å unless a doubt says otherwise, by our optimiser, in which a learned potential only chooses the next point. Each energy is then a single point with a search for lower electronic states, magnetic ones included. That search keeps the metal's magnetic order.", "search": "Paths were searched with the potential PET-OMat (PET-OMat-S 1.0, learned from PBE with spin), with D3(BJ) added. From 6 choices of reacting atoms it relaxed 224 poses with the bonds half made, tried to climb from 35 of them to saddles, and drove the bonds from 20 other starts, and found 6 paths, repeats included. The choices were of these sorts: over one Co atom; with the molecule's Ti brought to a Co atom bonded to nine Co, and its N to a Co atom bonded to nine Co; with only the ligand brought to a Co atom bonded to nine Co. A second learned potential made 192 further searches for saddles and relaxed 200 poses of the adsorbed gas. The path that is given began as the second potential's proposal. 5 of the lowest paths were then tried in DFT. The record gives one that runs downhill from the gas if there is one, and otherwise the lowest, preferring those without side reactions. Each saddle has a negative curvature in DFT, and was followed down on both sides. A lower path, or another reaction altogether, may exist. Any barrier between the gas and the path's start wasn't searched for in DFT.", "zero_point_terms": "They are harmonic, from the vibrations of 14 atoms at and around the reacting bonds, with all the others held. Each is for r²SCAN+rVV10's own states, and needn't suit a method whose value is between others. None is given for a value whose free molecule isn't wholly among those atoms."}, "known_errors": ["This sort of step missed our check against measurements. Against 10 barriers from the gas to the dissociation of H₂, CH₄ and NH₃ on elemental metals, derived from experiments, r²SCAN+rVV10 was off by 0.34 eV on average (55% of their mean size), and too low in 9. Of 24 differences over 0.3 eV between those cases, r²SCAN+rVV10 had the right sign in 24, and was off by 0.26 eV (35%) on average. Most of the references are for a rigid face, where ours relaxes. That of H₂ on Ru is on the way in from the gas, where ours is a later saddle. No precursor was checked.", "In 97 random steps of this kind, searched with one potential, a second search with twice the tries found a path more than 0.1 eV lower, or one with no barrier, in 16, where barriers averaged 0.9 eV. Three slower ones hadn't ended, and neither search can find a mechanism that wasn't among its routes.", "On our structures, mostly of non-metals, VASP's single points repeated 133 of r²SCAN+rVV10's barriers to 0.008 eV on average (1% of their mean size), and 159 reaction energies to 0.012 eV (1%). A finer k-mesh moved such values by under 0.01 eV on average (under 1%), and by 0.17 eV at most.", "Energies are electronic ones, extrapolated to no smearing, with no zero-point, thermal or entropy terms and no spin–orbit coupling. They hold for this slab and coverage, and the slab's size wasn't varied for this case."], "doubts": ["Some of these results are doubtful; see the notes after them."], "reacting_bonds": {"site_and_mechanism": "over one Co atom", "bonds_to_break": ["Ti65–N67"], "pairs_that_the_search_drew_together": ["Ti65–Co52", "N67–Co52"]}, "outcome": "One saddle was found on the path.", "values": [{"quantity": "barrier", "definition": "The energy of the saddle less that of the adsorbed complex. The path itself starts 0.32 eV above the latter, and no barrier between those two was calculated.", "eV": {"r²SCAN+rVV10": 0.52, "rev-vdW-DF2": 0.47, "RPBE": 0.27}, "agreement": "The slab's 2 methods with dispersion span 0.05 eV, or 10% of r²SCAN+rVV10's value.", "zero_point_term_to_add_eV": {"r²SCAN+rVV10": -0.02}}, {"quantity": "saddle's energy from the gas", "definition": "The energy of the saddle less that of the reactants apart. It's negative where the saddle lies below the gas's level.", "eV": {"r²SCAN+rVV10": -1.78, "rev-vdW-DF2": -1.3, "RPBE": 1.73}}, {"quantity": "reverse barrier", "definition": "The energy of the saddle less that of the path's end.", "eV": {"r²SCAN+rVV10": 0.33, "rev-vdW-DF2": 0.38, "RPBE": 0.24}, "agreement": "The slab's 2 methods with dispersion span 0.05 eV, or 15% of r²SCAN+rVV10's value.", "zero_point_term_to_add_eV": {"r²SCAN+rVV10": -0.02}}, {"quantity": "largest rise", "definition": "Each method's own largest rise from one state to a later one, between the reactants and the products, among the states that it calculated. In r²SCAN+rVV10 it's from the adsorbed complex to the saddle.", "eV": {"r²SCAN+rVV10": 0.52, "rev-vdW-DF2": 0.47, "RPBE": 1.73}, "agreement": "The slab's 2 methods with dispersion span 0.05 eV, or 10% of r²SCAN+rVV10's value.", "zero_point_term_to_add_eV": {"r²SCAN+rVV10": -0.02}}, {"quantity": "adsorption energy", "definition": "The energy of the adsorbed complex less that of the reactants apart. It's negative where the gas binds, before it reacts. Only places near the reacting sites were searched.", "eV": {"r²SCAN+rVV10": -2.29, "rev-vdW-DF2": -1.77, "RPBE": 1.45}}, {"quantity": "reaction energy", "definition": "The energy of the path's end less that of the reactants apart. It's negative where the step releases energy. The product is the minimum in which this path ends, and may not be the lowest.", "eV": {"r²SCAN+rVV10": -2.11, "rev-vdW-DF2": -1.68, "RPBE": 1.49}}, {"quantity": "reaction energy to the lowest product found", "definition": "The same equation's energy, to the lowest product of a separate search over sites and conformers, which a learned potential proposed and DFT relaxed. No path to that product was calculated. This case's series take this value. Its route or site, before it relaxed: with only the ligand brought to a Co atom bonded to nine Co. In it Ti65 is bonded to N94, N85, N67, Co50, Co61 and Co62; N76 is bonded to C77, C75, Co56 and Co52.", "eV": {"r²SCAN+rVV10": -2.31, "rev-vdW-DF2": -1.83, "RPBE": 1.24}}], "rate_constants": {"about": "log₁₀ of rates in s⁻¹ over one saddle at one site, by harmonic transition-state theory. Each takes its method's energies, and r²SCAN+rVV10's quantum vibrations of the atoms that the zero-point terms cover, with those under 50 cm⁻¹ raised to that. The spread is that of the methods with dispersion. It isn't the whole error, since tunnelling, other paths, anharmonic motion and the other atoms' entropy are left out. None is given where a barrier is too low for the theory, or from a molecule that the method binds by under 3kT. They haven't been checked against measurements, and aren't rates of growth or etching.", "tables": [{"of": "From the adsorbed complex over the saddle. The molecule can desorb instead, so this doesn't rank gases by how readily they react.", "rates": [{"celsius": 100, "log10_per_second": {"r²SCAN+rVV10": 6.2, "rev-vdW-DF2": 6.8, "RPBE": null}, "spread_in_decades": 0.6}, {"celsius": 200, "log10_per_second": {"r²SCAN+rVV10": 7.7, "rev-vdW-DF2": 8.1, "RPBE": null}, "spread_in_decades": 0.4}, {"celsius": 300, "log10_per_second": {"r²SCAN+rVV10": 8.6, "rev-vdW-DF2": 9.0, "RPBE": null}, "spread_in_decades": 0.4}, {"celsius": 400, "log10_per_second": {"r²SCAN+rVV10": 9.3, "rev-vdW-DF2": 9.6, "RPBE": null}, "spread_in_decades": 0.3}]}, {"of": "Backwards from the path's end over the saddle.", "rates": [{"celsius": 100, "log10_per_second": {"r²SCAN+rVV10": 8.6, "rev-vdW-DF2": 8.0, "RPBE": 9.8}, "spread_in_decades": 0.6}, {"celsius": 200, "log10_per_second": {"r²SCAN+rVV10": 9.6, "rev-vdW-DF2": 9.0, "RPBE": 10.5}, "spread_in_decades": 0.6}, {"celsius": 300, "log10_per_second": {"r²SCAN+rVV10": 10.2, "rev-vdW-DF2": 9.7, "RPBE": 11.0}, "spread_in_decades": 0.5}, {"celsius": 400, "log10_per_second": {"r²SCAN+rVV10": 10.6, "rev-vdW-DF2": 10.2, "RPBE": 11.3}, "spread_in_decades": 0.4}]}]}, "states": {"about": "All of these are r²SCAN+rVV10's, unless a key names another method. An atom's number is its place in the cell, and a bonded neighbour is any atom within about 1.3 times the sum of the covalent radii, which at a saddle can be a mere contact. Energies count from the surface before the step, with any arriving gas far away. An imaginary wavenumber is from DFT's curvature along a direction that the optimiser's model gave, so its size is a lower limit. Atoms' moments are Hirshfeld's. Where a molecule has no bound empty level, its LUMO is a state of its box. A d band's centre is taken from 10 eV below the Fermi level to 5 eV above. The dipole is the whole cell's, and is positive where its positive end is on top.", "in_order": [{"state": "the surface before the step", "is": "a minimum", "bonded_neighbours_Å": {"Co52": "9 Co at 2.39 to 2.46"}, "bader_charges_e": {"Co52": -0.02}, "moments_muB": {"cell": 114.57, "Co52": 1.8}, "work_function_eV": 5.11, "d_band_centres_from_the_fermi_level_eV": {"Co52": -1.72}, "cell's_moment_by_method_muB": {"r²SCAN+rVV10": 114.6, "rev-vdW-DF2": 106.6, "RPBE": 107.5}, "dipole_e_Å": 0.02}, {"state": "the arriving gas", "is": "a molecule of TiC₈H₂₄N₄", "lengths_Å": {"Ti65–N67": 1.91}, "bonded_neighbours_Å": {"Ti65": "N76 1.91, N94 1.91, N85 1.91, N67 1.91", "N67": "C68 1.44, C66 1.45, Ti65 1.91"}, "bader_charges_e": {"Ti65": 2.07, "N67": -1.22}, "homo_lumo_gap_eV": {"r²SCAN+rVV10": 3.47}}, {"state": "the adsorbed complex", "is": "a minimum off the path, the lowest that was found with the gas whole, which may lie at another site", "energy_eV": -2.29, "lengths_Å": {"Ti65–N67": 2.02, "Ti65–Co56": 2.71, "Ti65–Co52": 2.73}, "bonded_neighbours_Å": {"Co52": "N67 2.10, 9 Co at 2.45 to 2.58, Ti65 2.73", "Co56": "N76 2.13, 9 Co at 2.45 to 2.58, Ti65 2.71", "Ti65": "N85 1.98, N76 2.02, N67 2.02, N94 2.02, Co56 2.71, Co52 2.73, Co51 2.74", "N67": "C68 1.46, C66 1.47, Ti65 2.02, Co52 2.10"}, "bader_charges_e": {"Co52": 0.06, "Co56": 0.04, "Ti65": 1.94, "N67": -1.18, "sum over the atoms from the gas": -0.23}, "moments_muB": {"cell": 114.48, "Co52": 1.7, "Co56": 1.69, "Ti65": -0.3, "N67": 0.01}, "work_function_eV": 3.18, "dipole_e_Å": 0.92, "other_bonds_since_the_reactants": "Co51–Ti65, Co51–N94, Co56–Ti65 and Co56–N76 formed"}, {"state": "the path's start", "is": "a minimum", "energy_eV": -1.98, "lengths_Å": {"Ti65–N67": 2.22, "Ti65–Co52": 3.01, "N67–Co52": 1.98}, "other_bonds_since_the_reactants": "Co51–Ti65, Co55–Ti65, Co55–N76 and Co56–Ti65 formed"}, {"state": "the saddle", "is": "a saddle", "energy_eV": -1.78, "lengths_Å": {"Ti65–N67": 3.06, "Ti65–Co52": 3.05, "N67–Co52": 1.9}, "imaginary_wavenumber_per_cm": 71, "bonded_neighbours_Å": {"Co52": "N67 1.90, 9 Co at 2.44 to 2.65, Ti65 3.05", "Ti65": "N94 1.92, N85 1.93, N76 2.06, Co56 2.66, Co51 2.85, Co55 2.89, Co52 3.05", "N67": "C68 1.46, C66 1.46, Co52 1.90"}, "bader_charges_e": {"Co52": 0.19, "Ti65": 1.89, "N67": -1.11, "sum over the atoms from the gas": -0.09}, "moments_muB": {"cell": 115.05, "Co52": 1.78, "Ti65": -0.28, "N67": 0.2}, "work_function_eV": 3.2, "dipole_e_Å": 0.91, "other_bonds_since_the_reactants": "Co51–Ti65, Co55–Ti65, Co55–N76 and Co56–Ti65 formed"}, {"state": "the path's end", "is": "a minimum", "energy_eV": -2.11, "lengths_Å": {"Ti65–N67": 3.86, "Ti65–Co52": 3.35, "N67–Co52": 2.05}, "bonded_neighbours_Å": {"Co52": "N67 2.05, 9 Co at 2.43 to 2.58", "Ti65": "N94 1.91, N85 1.93, N76 2.03, Co56 2.55, Co55 2.79, Co51 2.94", "N67": "C68 1.46, C66 1.46, Co49 1.99, Co52 2.05"}, "bader_charges_e": {"Co52": 0.17, "Ti65": 1.86, "N67": -1.11, "sum over the atoms from the gas": -0.21}, "moments_muB": {"cell": 114.59, "Co52": 1.81, "Ti65": -0.32, "N67": 0.07}, "work_function_eV": 3.23, "dipole_e_Å": 0.9, "other_bonds_since_the_reactants": "Co49–N67, Co51–Ti65, Co55–Ti65, Co55–N76 and Co56–Ti65 formed"}]}, "structures": {"about": "Positions in Å of the reacting groups and the atoms that hold them, with the vacuum along +z. The slab is periodic in its plane, so two bonded atoms may be printed a cell apart. The minima and saddles are r²SCAN+rVV10's.", "the path's start": "Co49 -3.69 9.24 11.97; Co51 -1.23 4.97 11.96; Co52 -2.40 7.06 12.34; Co55 1.18 5.02 12.32; Co56 0.00 7.12 11.96; Ti65 -0.63 6.08 14.57; C66 -2.57 8.54 14.81; N67 -2.55 7.16 14.31; C68 -3.74 6.51 14.88; H69 -3.46 9.08 14.43; H70 -2.63 8.56 15.90; H71 -1.68 9.09 14.49; H72 -3.67 6.45 15.97; H73 -3.86 5.50 14.49; H74 -4.65 7.07 14.62; C75 1.30 3.62 14.82; N76 1.29 4.99 14.31; C77 2.48 5.64 14.86; H78 1.34 3.61 15.92; H79 0.42 3.06 14.50; H80 2.20 3.08 14.47; H81 2.60 6.65 14.47; H82 3.39 5.08 14.60; H83 2.42 5.69 15.96; C84 -0.44 7.67 17.04; N85 0.09 7.46 15.70; C86 1.04 8.50 15.38; H87 -1.31 7.04 17.23; H88 -0.75 8.72 17.16; H89 0.32 7.46 17.80; H90 1.44 8.37 14.37; H91 0.56 9.49 15.41; H92 1.88 8.50 16.09; C93 -2.30 3.65 15.35; N94 -1.36 4.70 15.67; C95 -0.85 4.51 17.02; H96 -2.70 3.76 14.34; H97 -1.81 2.66 15.40; H98 -3.14 3.64 16.06; H99 0.01 5.15 17.22; H100 -1.63 4.73 17.77; H101 -0.54 3.47 17.17", "the saddle": "Co49 -3.68 9.24 12.02; Co51 -1.23 4.97 11.96; Co52 -2.41 7.11 12.34; Co55 1.21 5.00 12.30; Co56 0.00 7.12 11.98; Ti65 -0.40 6.13 14.42; C66 -2.67 8.88 14.76; N67 -3.02 7.66 14.05; C68 -4.11 7.04 14.79; H69 -3.48 9.62 14.69; H70 -2.53 8.66 15.83; H71 -1.75 9.33 14.37; H72 -3.76 6.72 15.79; H73 -4.49 6.16 14.26; H74 -4.94 7.74 14.94; C75 1.38 3.69 14.88; N76 1.35 5.05 14.36; C77 2.54 5.73 14.88; H78 1.48 3.68 15.98; H79 0.47 3.15 14.60; H80 2.25 3.15 14.48; H81 2.65 6.73 14.47; H82 3.44 5.15 14.61; H83 2.50 5.80 15.98; C84 -0.42 7.75 16.95; N85 0.07 7.59 15.60; C86 1.01 8.65 15.31; H87 -1.27 7.09 17.15; H88 -0.75 8.78 17.12; H89 0.36 7.54 17.69; H90 1.45 8.54 14.31; H91 0.51 9.63 15.33; H92 1.83 8.68 16.04; C93 -2.66 4.14 15.21; N94 -1.49 4.95 15.46; C95 -0.93 4.60 16.75; H96 -3.14 4.42 14.27; H97 -2.39 3.07 15.12; H98 -3.39 4.23 16.02; H99 0.01 5.13 16.94; H100 -1.62 4.87 17.56; H101 -0.74 3.53 16.82", "the path's end": "Co49 -3.68 9.24 12.12; Co51 -1.24 4.98 11.98; Co52 -2.44 7.13 12.24; Co55 1.25 4.97 12.25; Co56 -0.02 7.11 12.03; Ti65 -0.07 6.17 14.40; C66 -2.42 8.81 14.78; N67 -3.28 8.20 13.77; C68 -4.43 7.69 14.51; H69 -2.96 9.59 15.34; H70 -2.10 8.05 15.50; H71 -1.52 9.26 14.34; H72 -4.11 7.09 15.37; H73 -5.06 7.01 13.91; H74 -5.08 8.50 14.87; C75 1.43 3.53 14.80; N76 1.51 4.90 14.32; C77 2.76 5.47 14.83; H78 1.56 3.48 15.90; H79 0.48 3.06 14.53; H80 2.24 2.93 14.36; H81 2.87 6.50 14.52; H82 3.63 4.90 14.44; H83 2.79 5.42 15.93; C84 -0.01 7.83 16.92; N85 0.51 7.58 15.59; C86 1.49 8.59 15.27; H87 -0.81 7.14 17.17; H88 -0.40 8.85 16.99; H89 0.78 7.73 17.68; H90 1.94 8.44 14.29; H91 1.04 9.60 15.25; H92 2.31 8.61 16.02; C93 -2.76 4.72 15.17; N94 -1.41 5.21 15.36; C95 -0.87 4.68 16.60; H96 -3.22 5.20 14.30; H97 -2.77 3.63 14.99; H98 -3.38 4.92 16.06; H99 0.16 5.03 16.77; H100 -1.47 4.99 17.46; H101 -0.85 3.58 16.59"}, "notes_on_the_results": {"doubts": ["In the saddle the molecule comes within 2.2 Å of its periodic image, so the values are those of a crowded layer."]}, "run_times": ["search for the step's paths with the learned potential PET-OMat and D3(BJ) (101 atoms): 4,420 s on 16 vCPUs (AMD EPYC).", "first guesses at the step's saddles with the learned potential PET-OMat and D3(BJ) (101 atoms): 293 s on 16 vCPUs (Intel Xeon).", "searches for saddles and their ends with a learned potential, and not DFT, 3 runs (101 atoms): 12 to 648 s each on one shared H100.", "turning groups about their bonds, with no energies: 3 s on 4 vCPUs (AMD EPYC).", "relaxations with a learned potential, and not DFT, 2 runs (101 atoms): 29 to 68 s each on one shared H100.", "checks of the proposed structures with the learned potential PET-OMat and D3(BJ), 2 runs (101 atoms): 28 to 132 s each on 8 vCPUs (AMD EPYC).", "r²SCAN+rVV10 relaxation in our DFT code, with the learned potential PET-OMat choosing the steps, 9 runs (64 to 101 atoms): 631 to 2,934 s each on 16 vCPUs (AMD EPYC, Intel Xeon).", "r²SCAN+rVV10 single point in our DFT code, with a search for lower electronic states, 12 runs (64 to 101 atoms): 438 to 1,110 s each on 16 vCPUs (AMD EPYC, AMD EPYC 9755, Intel Xeon, Intel Xeon 6975P-C).", "r²SCAN+rVV10 relaxation of a molecule in our DFT code, with the learned potential PET-MAD choosing the steps (37 atoms): 38 s on 16 vCPUs (AMD EPYC).", "r²SCAN+rVV10 single point of a molecule in our DFT code, with a search for lower electronic states (37 atoms): 40 s on 16 vCPUs (AMD EPYC).", "r²SCAN+rVV10 search for saddles and their ends in our DFT code, with the learned potential PET-OMat choosing the steps (101 atoms): 9,560 s on 16 vCPUs (AMD EPYC).", "search for the lowest product with the learned potential PET-OMat and D3(BJ) (101 atoms): 463 s on 16 vCPUs (AMD EPYC).", "rev-vdW-DF2 single point in our DFT code, with a search for lower electronic states, 2 runs (64 to 101 atoms): 253 to 272 s each on 16 vCPUs (AMD EPYC, Intel Xeon).", "RPBE single point in our DFT code, with a search for lower electronic states, 2 runs (64 to 101 atoms): 199 to 683 s each on 16 vCPUs (AMD EPYC, Intel Xeon).", "rev-vdW-DF2 single point of a molecule in our DFT code, with a search for lower electronic states (37 atoms): 34 s on 16 vCPUs (AMD EPYC).", "RPBE single point of a molecule in our DFT code, with a search for lower electronic states (37 atoms): 15 s on 16 vCPUs (AMD EPYC).", "rev-vdW-DF2 single points on 3 structures in our DFT code, with a search for lower electronic states (101 atoms): 767 s on 16 vCPUs (AMD EPYC).", "RPBE single points on 3 structures in our DFT code, with a search for lower electronic states (101 atoms): 1,824 s on 16 vCPUs (Intel Xeon).", "r²SCAN+rVV10 force constants by finite differences in our DFT code, 5 runs (37 to 101 atoms): 417 to 5,679 s each on 16 vCPUs (AMD EPYC, Intel Xeon)."]}